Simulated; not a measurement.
{"formula": "CaGa4S7", "space_group": "Pmn2_1", "property": "electric field gradients and quadrupole couplings", "method": {"name": "r²SCAN", "program": "dft", "known_error": "In our tests on 74 crystals, 83 quadrupole couplings of various elements lay typically 10% from the measured ones, and within 25% four times in five, though small ones can be far off."}, "notes": ["The gradients are for atoms at rest. Vzz is the tensor's principal value of largest size. A coupling is the size of eQVzz/h, for the isotope's tabulated quadrupole moment Q (Stone, IAEA, INDC(NDS)-0833, 2021). A site's number counts its element's sites in the structure's order.", "The remaining notes are on the crystal's structure and ground state.", "The gap in r²SCAN is typically 20 to 30% too narrow, by our tests."], "caution": "Some of these results are doubtful; see the notes after them.", "structure": {"cell": {"a": 15.043, "b": 6.261, "c": 6.08}, "sites": [["Ca", "2a", 0, 0.0802, 0], ["Ga", "4b", 0.1209, 0.6512, 0.2265], ["Ga", "4b", 0.2491, 0.8336, 0.7377], ["S", "2a", 0, 0.8192, 0.3668], ["S", "4b", 0.1158, 0.7246, 0.86], ["S", "4b", 0.1168, 0.303, 0.3202], ["S", "4b", 0.249, 0.8128, 0.3539]], "relaxed_in": "r²SCAN", "starting_structure": "a calculated one from the Alexandria database"}, "values": {"sites": {"Ca": {"Vzz_1e21_V_per_m2": -1.95, "asymmetry": 0.66, "isotope": "43Ca", "quadrupole_coupling_size_MHz": 1.93, "highest_NQR_line_MHz": 0.394}, "Ga1": {"Vzz_1e21_V_per_m2": 3.61, "asymmetry": 0.64, "Vzz_axis": "at 75° to its shortest bond (to S)", "isotope": "69Ga", "quadrupole_coupling_size_MHz": 14.9, "highest_NQR_line_MHz": 7.95}, "Ga2": {"Vzz_1e21_V_per_m2": -6.64, "asymmetry": 0.07, "Vzz_axis": "at 26° to its shortest bond (to S)", "isotope": "69Ga", "quadrupole_coupling_size_MHz": 27.4, "highest_NQR_line_MHz": 13.7}, "S1": {"Vzz_1e21_V_per_m2": -10.7, "asymmetry": 0.8, "isotope": "33S", "quadrupole_coupling_size_MHz": 17.9, "highest_NQR_line_MHz": 9.85}, "S2": {"Vzz_1e21_V_per_m2": -9.96, "asymmetry": 0.96, "isotope": "33S", "quadrupole_coupling_size_MHz": 16.7, "highest_NQR_line_MHz": 9.55}, "S3": {"Vzz_1e21_V_per_m2": -10.7, "asymmetry": 0.68, "isotope": "33S", "quadrupole_coupling_size_MHz": 18.0, "highest_NQR_line_MHz": 9.65}, "S4": {"Vzz_1e21_V_per_m2": -8.86, "asymmetry": 0.08, "isotope": "33S", "quadrupole_coupling_size_MHz": 14.9, "highest_NQR_line_MHz": 7.44}}}, "ground_state": {"method": "r²SCAN", "program": "dft", "energy_above_hull_meV_per_atom": 50, "magnetic_order": "none"}, "notes_on_the_results": {"notes": ["By Löwdin's projections, Ga1's p orbital along the axis of Vzz holds 0.55 electrons, and the two across it 0.57 each on average; Ga2's p orbital along the axis of Vzz holds 0.60 electrons, and the two across it 0.53 each on average. These counts move charge from anions to cations, so they compare only between sites with like neighbours, and to about 0.03 electron. In our tests an imbalance of under 0.2 electron followed the gradient poorly.", "Where the asymmetry is near 1, Vzz's sign and axis say little."]}, "run_times": {"this_property": ["r²SCAN single point with electric field gradients (24 atoms, 72 k-points): 22 s on 16 vCPUs (AMD EPYC).", "r²SCAN single point (24 atoms, 72 k-points): 30 s on 16 vCPUs (AMD EPYC).", "Together these used 14 vCPU-minutes."]}}